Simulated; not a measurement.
{"formula": "TbAg3(CN)6·3H2O", "space_group": "P6_3/mcm", "property": "band gap", "method": {"name": "HSE06, without phonons or spin–orbit coupling", "program": "our DFT code", "known_error": "In our tests on 80 compounds of Cu or Ag, HSE06 missed the measured gap by 0.35 eV on average, and was usually too narrow."}, "notes": ["Real 4f levels can lie within the gap, and absorb light below it.", "The remaining notes are on the crystal's structure and ground state.", "Tb is calculated as trivalent, with its 4f electrons held in the core, so their moment and levels are left out. Its PAW file is pslibrary's, regenerated with an added f projector that was set by agreement with VASP."], "caution": "The crystal's structure or ground state is in some doubt; see the notes after the results.", "values": {"band_gap_eV": 3.17, "gap_type": "direct", "valence_top_at": "Γ", "conduction_bottom_at": "Γ", "least_direct_gap_eV": 3.17}, "structure": {"cell": {"a": 6.311, "c": 18.861}, "sites": [["Ag", "6f", 0.5, 0, 0], ["Tb", "2a", 0, 0, 0.25], ["C", "12k", 0.3506, 0, 0.0961], ["O", "6g", 0.6261, 0, 0.25], ["N", "12k", 0.2669, 0, 0.1509], ["H", "12k", 0.4659, 0, 0.7088]], "relaxed_in": "r²SCAN+rVV10", "starting_structure": "a measured one from the Crystallography Open Database"}, "ground_state": {"method": "r²SCAN+rVV10", "program": "our DFT code", "energy_above_hull_meV_per_atom": 321, "band_gap_eV": 2.4, "magnetic_order_without_4f_moments": "none"}, "notes_on_the_results": {"notes": ["The remaining notes are on the crystal's structure and ground state.", "Its volume ends 8% smaller than in the measured structure from which it began.", "Tb's filled 4f level can really lie above the anions' bands, and narrow the gap greatly. Tb₂O₃'s measured optical gap is 3.8 eV (quoted by Gillen et al., arXiv:1208.0503), while in our test HSE06 gave 5.1 with Tb's 4f shell frozen."]}, "run_times": {"this_property": ["Our DFT code, HSE06 single point with band energies (50 atoms, 32 k-points, bands at 3 k-points): 4.8 min on 32 vCPUs (AMD EPYC)."]}}